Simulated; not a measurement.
{"formula": "Mg3NiRu2Sn3", "space_group": "P-62m", "property": "Mössbauer parameters", "of": {"nucleus": "119Sn"}, "method": {"name": "r²SCAN", "program": "dft", "known_error": "In our tests its isomer shifts missed 27 measured ones by 0.12 mm/s on average, and its splittings were typically a quarter off, and too large for tin(II)."}, "notes": ["The parameters are for atoms at rest. Velocities are for the γ ray of 23.87 keV. The splitting has the sign of eQVzz, for the excited level's tabulated quadrupole moment Q of −132 mb (Stone, IAEA, INDC(NDS)-0833, 2021).", "The isomer shift is against CaSnO₃ or SnO₂, from the density at the nucleus by a straight line that is fitted to the measured shifts of 27 sites. How well it ranks similar crystals hasn't been tested.", "Spin–orbit coupling is left out, which can move the gradients at and beside Sn. In our tests it moved some heavy elements' by next to nothing, and Bi's in Bi₂Se₃ by over half."], "values": {"sites": {"Sn": {"isomer_shift_mm_per_s": 1.61, "quadrupole_splitting_mm_per_s": -0.92, "Vzz_1e21_V_per_m2": 11.1, "asymmetry": 0.02, "Vzz_axis": "along c"}}}, "structure": {"cell": {"a": 7.36, "c": 3.286}, "sites": [["Mg", "3f", 0.265, 0, 0], ["Ni", "1b", 0, 0, 0.5], ["Ru", "2c", "1/3", "2/3", 0], ["Sn", "3g", 0.6225, 0, 0.5]], "relaxed_in": "r²SCAN", "starting_structure": "a calculated one from the Alexandria database"}, "ground_state": {"method": "r²SCAN", "program": "dft", "energy_above_hull_meV_per_atom": 97, "magnetic_order": "none"}, "notes_on_the_results": {"notes": ["By Löwdin's projections, Sn's valence shell holds 1.48 s and 3.18 p electrons, of which the p orbital along the axis of Vzz holds 0.92 electrons, and the two across it 1.13 each on average. These counts move charge from anions to cations, so they compare only between sites with like neighbours, and to about 0.03 electron. In our tests such counts followed large changes of a gradient, but not always those of about 10%. In a few test crystals an s electron was worth about +3.6 mm/s of shift, and a p electron −0.4."]}, "run_times": {"this_property": ["r²SCAN single point with electric field gradients (9 atoms, 3,025 k-points): 17 s on 16 vCPUs (AMD EPYC).", "r²SCAN single point with electric field gradients (9 atoms, 1,539 k-points): 40 s on 4 vCPUs (AMD EPYC).", "r²SCAN single point (9 atoms, 735 k-points): 35 s on 4 vCPUs (AMD EPYC).", "Together these used 9.5 vCPU-minutes."]}}